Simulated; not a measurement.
{"formula": "LiH2SeI", "space_group": "Pmma", "property": "Bader charges", "method": {"name": "r²SCAN+rVV10, with Bader's analysis of the density", "program": "our DFT code", "known_error": "In our tests on over 100 crystals, our DFT code's and VASP's mean charges of an element differed by 0.01 e in the median, and by about 0.3 e at most, in perchlorates, where our DFT code's match a calculation with all the electrons."}, "notes": ["A Bader charge is not an oxidation state: in a salt it's usually smaller, and in an alloy it also counts how the atoms share the space.", "Our own script averages the atoms' charges, and gives any maximum of the density on a bond between two like atoms of a non-metal or metalloid to those atoms.", "The values leave out spin–orbit coupling.", "The remaining notes are on the crystal's structure and ground state.", "The gap in r²SCAN+rVV10 is typically 20 to 30% too narrow, by our tests.", "With spin–orbit coupling a gap in r²SCAN+rVV10 is usually too narrow, so it needn't be nearer the real one than the gap without."], "structure": {"cell": {"a": 7.297, "b": 4.261, "c": 6.673}, "sites": [["Li", "2a", 0, 0, 0], ["H", "4k", 0.25, 0.2453, 0.4625], ["Se", "2e", 0.25, 0, 0.3063], ["I", "2f", 0.25, 0.5, 0.8438]], "relaxed_in": "r²SCAN+rVV10", "starting_structure": "a calculated one, made by putting other elements into a structure from the Materials Project or the Crystallography Open Database and relaxing it with the learned potential PET-OMat"}, "values": {"mean_charges_e": {"Li": 0.91, "H": -0.03, "Se": -0.05, "I": -0.8}, "mean_basin_volumes_Å3": {"Li": 4.1, "H": 7.3, "Se": 34.1, "I": 50.7}}, "ground_state": {"method": "r²SCAN+rVV10", "program": "our DFT code", "energy_above_hull_meV_per_atom": 22, "magnetic_order": "none"}, "run_times": {"this_property": ["Our DFT code, r²SCAN+rVV10 single point with Bader charges (10 atoms, 200 k-points): 21 s on 4 vCPUs (Intel Xeon)."]}}